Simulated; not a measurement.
{"material": "Pbcn Mo₂C(101) on Fm-3m Pd(110)", "family": "joints between two conductors", "design": {"substrate": "Pd", "film": "Mo2C", "fit": 1}, "method": "One abrupt interface between two stoichiometric slabs in vacuum, at 0 K, with the film strained to the substrate. Indices are on the axes of each space group's standard setting. Each crystal was relaxed beforehand in r²SCAN+rVV10 in VASP. The learned potential PET-MAD ranked its faces and endings, and with D3 chose the arrangement, and but for magnetic metals and some other magnets set the film's thinning and inner displacements and each slab's far face, which DFT holds as they are. r²SCAN+rVV10 in our DFT code (PAW, 480 eV, dipole correction) relaxed up to 6 Å on each side of the interface, and the same atoms of each slab alone, for up to three pairs of endings. The values are those of the pair with the highest work of separation less the cost of its two cuts, which is the potential's less what the bare slabs gain in DFT.", "check_against_measurements": {"summary": "The works were compared with published values for 30 pairs. The 6 pairs of solid elements, whose values rest on estimated surface energies, were 0.27 J/m² off (root mean square), but the 24 of a metal on a carbide, nitride or boride, mostly measured as liquid drops and then raised by 28% (the median by which the solid metals' calculated surface energies exceed their liquids' measured surface tensions), were 1.3 J/m² too high on average, and their differences hardly beat predicting none (1.15 against 1.26 J/m²). The work functions of 41 faces, nearly all of elements, were 0.31 eV off, and 0.11 eV too low on average. Works between other compounds, and the distance, are unchecked. About a fifth of the library was added after this comparison: most of its magnets, ordered alloys and semimetals, every crystal of over 24 atoms, and those with Pr, Nd or a noble gas.", "properties": {"work of separation": {"bar": "missed, with an error in a change of 1.18 J/m², against a bar of 0.45 and 1.44 for predicting no change", "least_change_taken_as_resolved": "1.45 J/m²"}, "contact potential": {"bar": "missed, with an error in a change of 0.41 eV, against a bar of 0.30 and 0.82 for predicting no change", "least_change_taken_as_resolved": "0.45 eV"}}}, "warnings": ["Nothing tests how far the two crystals would react in time, or whether this interface could be grown. Other faces, endings or oxygen contents can give very different values."], "caution": "Some of these results are doubtful; see the notes after them.", "substrate": {"formula": "Pd", "space_group": "Fm-3m", "lattice_lengths_A": [3.897, 3.897, 3.897], "face": "(110)", "cells_in_the_ending": 1, "outer_planes_before_relaxing": "Pd, Pd at 1.4 Å, Pd at 2.8 Å", "bare_work_function_eV": 4.87}, "film": {"formula": "Mo2C", "space_group": "Pbcn", "lattice_lengths_A": [4.721, 6.046, 5.207], "face": "(101)", "cells_in_the_ending": 1, "outer_planes_before_relaxing": "Mo, Mo₂C₂ at 1.3 Å, Mo₂ at 1.7 Å, Mo₂C₂ at 3.1 Å (the cut goes through a plane of Mo₂C₂, and leaves it partly filled, with Mo)", "on_the_relaxed_bare_face": "each element's outermost atom lies at a depth of 0.0 Å for Mo and 0.7 Å for C", "note": "The lattice lengths are the unstrained crystal's, and the bare levels the strained film's.", "bare_work_function_eV": 4.08}, "fit": "2 cells of Mo₂C(101) on 8 of Pd(110), with [11-1] along [3-3-2], in 85.9 Å² and 156 atoms; the film is strained by +3.1% and −2.0% in the plane and −0.1% along its normal", "values": {"work_of_separation_J_per_m2": 4.7, "shortest_distance_across_A": 2.11, "contact_potential_eV": -0.8}, "standard_errors": {}, "definitions": {"work_of_separation_J_per_m2": "The energy to part the interface into two relaxed slabs, with the film still strained.", "shortest_distance_across_A": "The shortest distance between an atom of the substrate and one of the film.", "contact_potential_eV": "The film's work function less the substrate's, on the bare faces that join."}, "search": ["the learned potential PET-MAD, with D3's dispersion, relaxed 30 placings of 3 pairs of endings, and has a work of separation of 4.63 J/m² for this one", "Mo₂C ends, before relaxing and in one cell of its face, in Mo, Mo₂C₂ at 1.3 Å, Mo₂ at 1.7 Å, Mo₂C₂ at 3.1 Å (the cut goes through a plane of Mo₂C₂, and leaves it partly filled, with Mo)"], "other_endings": ["in the same DFT with Mo₂C ending in Mo₂C₂, Mo₂ at 0.6 Å, Mo₂C₂ at 1.9 Å, Mo₂ at 2.3 Å, which ranks 0.80 J/m² behind: contact potential −0.51 eV and work of separation 3.80 J/m², with a bare work function of 4.36 eV for Mo₂C and C–Pd nearest across (its joined cell's furthest atom, of Pd, moved 0.75 Å)", "in the same DFT with Mo₂C ending in MoC₂, Mo₂ at 0.5 Å, Mo₂C₂ at 1.9 Å, Mo₂ at 2.3 Å (the cut goes through a plane of Mo₂C₂, and leaves it partly filled, with MoC₂), which ranks 0.82 J/m² behind: contact potential −0.41 eV and work of separation 3.85 J/m², with a bare work function of 4.47 eV for Mo₂C and C–Pd nearest across (its joined cell's furthest atom, of Pd, moved 2.64 Å; less sure, for a rearranged joined cell)"], "bonding": "shortest distance across 2.11 Å (C–Pd, the film's atom first); contacts within 1.17 times their covalent radii and 0.7 Å of both atoms' shortest: C–Pd 3.5 per nm² at 2.11–2.14 Å, Mo–Pd 38.4 per nm² at 2.53–3.23 Å", "structure": {"cell_A": [[-8.267, -3.897, 0.0], [5.512, -7.794, 0.0], [0.0, 0.0, 38.4]], "symbols": "Pd Pd Pd Pd Pd Pd Pd Pd Pd Pd Pd Pd Pd Pd Pd Pd Pd Pd Pd Pd Pd Pd Pd Pd Pd Pd Pd Pd Pd Pd Pd Pd Pd Pd Pd Pd Pd Pd Pd Pd Pd Pd Pd Pd Pd Pd Pd Pd Pd Pd Pd Pd Pd Pd Pd Pd Pd Pd Pd Pd Pd Pd Pd Pd Pd Pd Pd Pd Pd Pd Pd Pd Mo C C Mo Mo Mo Mo C C Mo Mo Mo Mo C C Mo Mo Mo Mo C C Mo Mo Mo Mo C C Mo Mo Mo Mo C C Mo Mo Mo Mo C C Mo Mo Mo Mo C C Mo Mo Mo Mo C C Mo Mo Mo Mo C C Mo Mo Mo Mo C C Mo Mo Mo Mo C C Mo Mo Mo Mo C C Mo Mo Mo Mo C C Mo Mo Mo", "substrate_atoms": 72, "positions_from_the_learned_potential_A": [[-5.5, -3.9, 7.4], [-4.13, -1.95, 8.67], [-5.51, -3.9, 10.08], [1.38, -9.74, 11.45], [-5.51, -3.9, 12.8], [1.37, -9.68, 14.21], [-5.47, -3.91, 15.41], [1.38, -8.93, 17.49], [-4.74, -3.76, 17.89], [-2.75, -7.79, 7.4], [-1.37, -5.84, 8.67], [-2.75, -7.79, 10.08], [-1.38, -5.84, 11.45], [-2.76, -7.79, 12.8], [-1.39, -5.78, 14.29], [-2.69, -7.86, 15.56], [-1.18, -7.21, 17.98], [-3.18, -8.76, 19.0], [-2.75, -3.9, 7.4], [-1.37, -1.95, 8.67], [-2.75, -3.9, 10.08], [-1.38, -1.95, 11.45], [-2.76, -3.9, 12.8], [-1.35, -1.96, 14.21], [-2.8, -3.73, 15.56], [-1.31, -1.82, 17.03], [-1.75, -4.64, 17.72], [0.01, -7.79, 7.4], [1.38, -5.84, 8.67], [0.01, -7.79, 10.08], [1.38, -5.84, 11.45], [-0.0, -7.79, 12.8], [1.36, -5.84, 14.23], [-0.01, -7.69, 15.56], [1.36, -6.07, 17.38], [-0.67, -9.57, 19.26], [0.01, -3.9, 7.4], [-6.88, -5.84, 8.67], [0.01, -3.9, 10.08], [-6.89, -5.84, 11.45], [0.0, -3.9, 12.8], [1.38, -2.01, 14.16], [0.04, -3.95, 15.76], [-6.68, -5.83, 16.87], [0.31, -3.43, 18.73], [-8.26, -3.9, 7.4], [-1.37, -9.74, 8.67], [-8.26, -3.9, 10.08], [-1.38, -9.74, 11.45], [-0.0, -0.0, 12.8], [-1.37, -9.74, 14.13], [-8.19, -3.95, 15.54], [-1.26, -9.78, 16.78], [-7.8, -4.0, 18.38], [2.76, -7.79, 7.4], [-4.13, -9.74, 8.67], [2.76, -7.79, 10.08], [-4.13, -9.74, 11.45], [2.76, -7.79, 12.8], [4.15, -5.88, 14.15], [2.76, -7.8, 15.55], [4.16, -6.01, 16.84], [-2.56, -2.49, 19.24], [-5.5, -7.79, 7.4], [-4.13, -5.84, 8.67], [-5.51, -7.79, 10.08], [-4.13, -5.84, 11.45], [2.76, -3.9, 12.8], [-4.11, -5.86, 14.14], [2.79, -3.98, 15.5], [-3.9, -5.97, 16.78], [-5.39, -7.81, 18.1], [3.4, -6.02, 30.82], [4.47, -7.75, 31.0], [1.43, -5.39, 30.8], [-1.95, -10.75, 30.48], [-0.15, -1.68, 30.32], [1.03, -6.96, 29.41], [0.4, -9.85, 29.27], [2.11, -8.78, 29.18], [-1.64, -9.27, 29.12], [-2.34, -2.83, 28.91], [3.86, -7.73, 28.9], [-1.13, -7.85, 27.66], [-0.47, -4.93, 27.64], [0.63, -6.77, 27.39], [4.4, -6.28, 27.4], [2.39, -5.64, 27.13], [1.7, -8.59, 27.05], [4.19, -7.81, 25.94], [-2.0, -2.95, 25.88], [-0.23, -1.84, 25.63], [-4.03, -2.34, 25.64], [-0.54, -9.55, 25.38], [0.18, -6.64, 25.35], [1.95, -8.69, 24.15], [2.7, -5.77, 24.12], [3.75, -7.63, 23.91], [0.65, -5.19, 23.91], [-2.76, -10.42, 23.63], [-0.7, -1.67, 23.58], [0.48, -6.7, 22.47], [-0.25, -9.66, 22.4], [1.52, -8.56, 22.09], [-0.89, -3.22, 22.14], [-2.95, -2.66, 21.98], [3.33, -7.52, 21.85], [-0.41, -1.71, 20.76], [-2.53, -10.67, 20.87], [0.07, -6.46, 20.32], [3.81, -6.05, 20.28], [1.8, -5.41, 20.06], [1.23, -8.13, 20.09], [3.37, -7.49, 18.87], [-3.49, -4.07, 30.82], [-2.41, -5.8, 31.0], [-5.46, -3.44, 30.8], [-0.57, -4.9, 30.48], [-1.53, -7.52, 30.32], [-5.86, -5.01, 29.41], [1.78, -4.01, 29.27], [-4.78, -6.83, 29.18], [-0.27, -3.43, 29.12], [-3.72, -8.68, 28.91], [-3.03, -5.78, 28.9], [0.24, -2.01, 27.66], [-1.85, -10.78, 27.64], [-6.26, -4.82, 27.39], [-2.49, -4.33, 27.4], [-4.5, -3.69, 27.13], [-5.19, -6.64, 27.05], [-2.7, -5.86, 25.94], [-3.38, -8.79, 25.88], [-1.61, -7.68, 25.63], [2.86, -4.29, 25.64], [0.83, -3.7, 25.38], [-6.71, -4.69, 25.35], [-4.95, -6.74, 24.19], [-4.21, -3.8, 24.15], [-3.15, -5.69, 23.96], [-6.25, -3.22, 23.91], [-1.37, -4.59, 23.65], [-2.05, -7.51, 23.59], [-6.49, -4.78, 22.51], [1.11, -3.82, 22.4], [-5.4, -6.63, 22.16], [-2.28, -8.99, 22.14], [-4.34, -8.49, 21.79], [-3.6, -5.62, 21.96], [-1.68, -7.45, 20.75], [-1.08, -4.77, 20.7], [-6.97, -4.59, 20.29], [-3.05, -4.19, 20.42], [-5.06, -3.73, 20.43], [-5.9, -6.35, 20.18], [-3.36, -5.95, 19.3]], "relaxed_positions_A": [[-5.5, -3.9, 7.4], [-4.13, -1.95, 8.67], [-5.51, -3.9, 10.08], [1.38, -9.74, 11.45], [-5.51, -3.9, 12.8], [1.37, -9.69, 14.22], [-5.5, -3.9, 15.43], [1.39, -8.82, 17.57], [-4.73, -3.66, 17.88], [-2.75, -7.79, 7.4], [-1.37, -5.84, 8.67], [-2.75, -7.79, 10.08], [-1.38, -5.84, 11.45], [-2.76, -7.79, 12.8], [-1.39, -5.78, 14.28], [-2.72, -7.85, 15.54], [-1.28, -7.18, 17.94], [-3.24, -8.72, 19.06], [-2.75, -3.9, 7.4], [-1.37, -1.95, 8.67], [-2.75, -3.9, 10.08], [-1.38, -1.95, 11.45], [-2.76, -3.9, 12.8], [-1.36, -1.96, 14.23], [-2.8, -3.76, 15.55], [-1.31, -1.78, 17.09], [-1.79, -4.62, 17.78], [0.01, -7.79, 7.4], [1.38, -5.84, 8.67], [0.01, -7.79, 10.08], [1.38, -5.84, 11.45], [0.0, -7.79, 12.8], [1.35, -5.84, 14.23], [-0.01, -7.71, 15.57], [1.3, -6.01, 17.38], [-0.68, -9.53, 19.24], [0.01, -3.9, 7.4], [-6.88, -5.84, 8.67], [0.01, -3.9, 10.08], [-6.89, -5.84, 11.45], [0.0, -3.9, 12.8], [1.37, -2.0, 14.17], [0.01, -3.97, 15.79], [-6.72, -5.84, 16.85], [0.3, -3.43, 18.78], [-8.26, -3.9, 7.4], [-1.37, -9.74, 8.67], [-8.26, -3.9, 10.08], [-1.38, -9.74, 11.45], [0.0, 0.0, 12.8], [-1.38, -9.74, 14.14], [-8.23, -3.93, 15.55], [-1.33, -9.75, 16.78], [-7.73, -4.03, 18.43], [2.76, -7.79, 7.4], [-4.13, -9.74, 8.67], [2.76, -7.79, 10.08], [-4.13, -9.74, 11.45], [2.76, -7.79, 12.8], [4.14, -5.88, 14.17], [2.74, -7.8, 15.55], [4.1, -6.03, 16.92], [-2.61, -2.49, 19.29], [-5.5, -7.79, 7.4], [-4.13, -5.84, 8.67], [-5.51, -7.79, 10.08], [-4.13, -5.84, 11.45], [2.76, -3.9, 12.8], [-4.11, -5.86, 14.16], [2.77, -3.98, 15.51], [-3.95, -5.96, 16.82], [-5.43, -7.78, 18.12], [3.45, -6.0, 30.86], [4.52, -7.73, 31.04], [1.47, -5.37, 30.84], [-1.9, -10.73, 30.52], [-0.11, -1.66, 30.36], [1.08, -6.94, 29.44], [0.44, -9.84, 29.31], [2.16, -8.76, 29.22], [-1.6, -9.26, 29.16], [-2.3, -2.81, 28.95], [3.91, -7.71, 28.94], [-1.09, -7.83, 27.7], [-0.43, -4.91, 27.67], [0.67, -6.75, 27.43], [4.44, -6.26, 27.44], [2.43, -5.62, 27.17], [1.75, -8.57, 27.09], [4.23, -7.79, 25.98], [-1.96, -2.93, 25.92], [-0.19, -1.82, 25.67], [-3.99, -2.32, 25.68], [-0.5, -9.53, 25.42], [0.22, -6.62, 25.39], [2.0, -8.67, 24.19], [2.74, -5.75, 24.17], [3.79, -7.62, 23.95], [0.69, -5.17, 23.94], [-2.72, -10.41, 23.67], [-0.67, -1.68, 23.6], [0.5, -6.69, 22.49], [-0.22, -9.65, 22.44], [1.54, -8.55, 22.14], [-0.85, -3.19, 22.14], [-2.91, -2.66, 22.01], [3.35, -7.52, 21.89], [-0.43, -1.66, 20.74], [-2.5, -10.6, 20.89], [0.05, -6.44, 20.32], [3.81, -6.03, 20.3], [1.8, -5.41, 20.05], [1.22, -8.11, 20.13], [3.42, -7.58, 18.96], [-3.44, -4.05, 30.86], [-2.37, -5.78, 31.04], [-5.42, -3.42, 30.84], [-0.53, -4.88, 30.52], [-1.49, -7.5, 30.36], [-5.81, -4.99, 29.44], [1.82, -3.99, 29.31], [-4.73, -6.81, 29.22], [-0.22, -3.41, 29.16], [-3.67, -8.66, 28.95], [-2.98, -5.76, 28.94], [0.29, -1.99, 27.7], [-1.81, -10.76, 27.67], [-6.21, -4.8, 27.43], [-2.45, -4.31, 27.44], [-4.46, -3.67, 27.17], [-5.14, -6.63, 27.09], [-2.66, -5.84, 25.98], [-3.34, -8.77, 25.92], [-1.57, -7.66, 25.67], [2.9, -4.27, 25.68], [0.88, -3.68, 25.42], [-6.67, -4.67, 25.39], [-4.91, -6.72, 24.22], [-4.17, -3.8, 24.19], [-3.11, -5.68, 23.99], [-6.21, -3.21, 23.94], [-1.33, -4.58, 23.68], [-2.01, -7.5, 23.61], [-6.46, -4.77, 22.55], [1.15, -3.8, 22.44], [-5.38, -6.61, 22.18], [-2.24, -8.97, 22.17], [-4.33, -8.5, 21.85], [-3.57, -5.62, 21.98], [-1.7, -7.43, 20.77], [-1.09, -4.75, 20.73], [-6.94, -4.55, 20.35], [-3.06, -4.19, 20.44], [-5.05, -3.68, 20.41], [-5.91, -6.34, 20.19], [-3.38, -5.96, 19.32]], "largest_force_eV_per_A": 0.071}, "notes_on_the_results": {"warnings": ["The joined cell has rearranged, moving an atom of Pd in Pd by 2.7 Å, and another search could end elsewhere."]}, "run_times": ["structure search with the learned potential PET-MAD and D3 (156 atoms): 417 s on 16 vCPUs (AMD EPYC).", "r²SCAN+rVV10 relaxation of a slab in our DFT code, 7 runs (72 to 156 atoms): 83 to 1,974 s each on 16 vCPUs (AMD EPYC, Intel Xeon).", "r²SCAN+rVV10 single point of a slab in our DFT code, 7 runs (72 to 156 atoms): 93 to 691 s each on 16 vCPUs (AMD EPYC, Intel Xeon)."]}